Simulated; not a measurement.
{"formula": "La2Zn3Al5", "space_group": "Ibam", "property": "electric field gradients and quadrupole couplings", "method": {"name": "r²SCAN", "program": "dft", "known_error": "In our tests on 74 crystals, 83 quadrupole couplings of various elements lay typically 10% from the measured ones, and within 25% four times in five, though small ones can be far off."}, "notes": ["The gradients are for atoms at rest. Vzz is the tensor's principal value of largest size. A coupling is the size of eQVzz/h, for the isotope's tabulated quadrupole moment Q (Stone, IAEA, INDC(NDS)-0833, 2021). A site's number counts its element's sites in the structure's order."], "caution": "Some of these results are doubtful; see the notes after them.", "values": {"sites": {"La": {"Vzz_1e21_V_per_m2": 5.31, "asymmetry": 0.0, "isotope": "139La", "quadrupole_coupling_size_MHz": 26.5, "highest_NQR_line_MHz": 5.67}, "Zn1": {"Vzz_1e21_V_per_m2": -4.34, "asymmetry": 0.09, "isotope": "67Zn", "quadrupole_coupling_size_MHz": 12.8, "highest_NQR_line_MHz": 3.83}, "Zn2": {"Vzz_1e21_V_per_m2": -0.41, "asymmetry": 0.33, "isotope": "67Zn", "quadrupole_coupling_size_MHz": 1.22, "highest_NQR_line_MHz": 0.359}, "Al1": {"Vzz_1e21_V_per_m2": -1.74, "asymmetry": 0.16, "Vzz_axis": "along a", "isotope": "27Al", "quadrupole_coupling_size_MHz": 6.17, "highest_NQR_line_MHz": 1.84}, "Al2": {"Vzz_1e21_V_per_m2": -1.91, "asymmetry": 0.06, "Vzz_axis": "along a", "isotope": "27Al", "quadrupole_coupling_size_MHz": 6.79, "highest_NQR_line_MHz": 2.03}, "Al3": {"Vzz_1e21_V_per_m2": -0.15, "asymmetry": 0.55, "Vzz_axis": "at 40° to its shortest bond (to Zn)", "isotope": "27Al", "quadrupole_coupling_size_MHz": 0.543, "highest_NQR_line_MHz": 0.155}}}, "structure": {"cell": {"a": 10.882, "b": 12.162, "c": 6.073}, "sites": [["La", "8j", 0.2472, 0.1263, 0], ["Zn", "4a", 0, 0, 0.25], ["Zn", "8j", 0.137, 0.3782, 0], ["Al", "4b", 0.5, 0, 0.25], ["Al", "8g", 0, 0.2571, 0.25], ["Al", "8j", 0.1336, 0.8773, 0]], "relaxed_in": "r²SCAN", "starting_structure": "a calculated one from the Alexandria database"}, "ground_state": {"method": "r²SCAN", "program": "dft", "energy_above_hull_meV_per_atom": 1, "magnetic_order": "none"}, "notes_on_the_results": {"notes": ["At Al3, a coarser mesh of k-points changes the gradient by 7%.", "By Löwdin's projections, Al1's p orbital along the axis of Vzz holds 1.01 electrons, and the two across it 0.82 each on average; Al2's p orbital along the axis of Vzz holds 0.93 electrons, and the two across it 0.77 each on average; Al3's p orbital along the axis of Vzz holds 0.98 electrons, and the two across it 0.86 each on average. These counts move charge from anions to cations, so they compare only between sites with like neighbours, and to about 0.03 electron. In our tests an imbalance of under 0.2 electron followed the gradient poorly.", "At La, Zn1 and Zn2, a coarser mesh of k-points may change the gradient by up to a quarter, or by 0.04 × 10²¹ V/m² where it is small."]}, "run_times": {"this_property": ["r²SCAN single point with electric field gradients, 2 runs (20 atoms): 16 s (256 k-points) and 27 s (540 k-points) on 16 vCPUs (AMD EPYC).", "r²SCAN single point (20 atoms, 256 k-points): 19 s on 16 vCPUs (AMD EPYC).", "Together these used 17 vCPU-minutes."]}}